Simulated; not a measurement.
{"formula": "SrZr4(AsO4)6", "space_group": "R-3", "property": "band gap", "method": {"name": "HSE06, without phonons or spin–orbit coupling, but for the values that name the coupling", "program": "dft"}, "notes": ["HSE06's band edges were sought on its k-mesh, at points where the ground state's bands lie at or near their edges, and where its own levels pointed to a narrower gap. So a place that symmetry doesn't fix is usually taken from those bands, and is only rough.", "Coordinates of k are in the reciprocal axes of the conventional cell."], "structure": {"cell": {"a": 8.992, "c": 24.056}, "sites": [["Sr", "3a", 0, 0, 0], ["Zr", "6c", 0, 0, 0.1469], ["Zr", "6c", 0, 0, 0.3561], ["As", "18f", 0.0073, 0.287, 0.7477], ["O", "18f", 0.0131, 0.1811, 0.0862], ["O", "18f", 0.0019, 0.8111, 0.192], ["O", "18f", 0.0727, 0.2191, 0.4016], ["O", "18f", 0.0805, 0.216, 0.696]], "relaxed_in": "r²SCAN", "starting_structure": "a calculated one from the Materials Project"}, "values": {"band_gap_eV": 6.41, "gap_type": "indirect, but nearly direct", "valence_top_at": "zone-boundary point k = (0, 0.5, 1)", "conduction_bottom_at": "near k = (0.69, −0.34, 0.06)", "least_direct_gap_eV": 6.42, "least_direct_gap_at": "near k = (0.69, −0.34, 0.06)", "band_gap_with_spin_orbit_eV": 6.41}, "ground_state": {"method": "r²SCAN", "program": "dft", "energy_above_hull_meV_per_atom": 0, "band_gap_eV": 5.16, "magnetic_order": "none"}, "notes_on_the_results": {"notes": ["At their nearest, the two edges' k-points lie 0.21 Å⁻¹ apart.", "Spin–orbit coupling doesn't change the gap in r²SCAN on this structure, and so is taken not to change HSE06's."], "on_the_method": {"known_error": "In our tests on 19 crystals other than halides to which it gave over 6 eV, HSE06 missed the measured gap, mostly an edge of absorption, by 0.65 eV on average, and was usually too narrow."}}, "run_times": {"this_property": ["HSE06 single point with band energies (35 atoms, 16 k-points, bands at 2 k-points): 48 s on 16 vCPUs (AMD EPYC).", "r²SCAN+SOC single point with band energies (35 atoms, 16 k-points, with a search for the band edges over many further k-points): 23 s on 16 vCPUs (AMD EPYC).", "Together these used 19 vCPU-minutes.", "Of these, the runs added for a study of the band edges with spin–orbit coupling (methods run: r²SCAN+SOC) used 6.1 vCPU-minutes.", "A calculation may also rest on runs that weren't added for it."]}}